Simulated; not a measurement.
{"material": "amorphous Si₈₄B₁₆ oxynitride with 83% N", "nominal_atomic_percent": {"B": 6.79, "N": 47.78, "O": 9.79, "Si": 35.64}, "how_its_cells_were_made": "The learned potential PET-MAD-S 1.6 cooled 6 melts of about 99 atoms (starting temperature 3800 to 4300 K) at 110 to 120 K/ps, with its pressure corrected to DFT's, to 45% of their starting temperature, and then to 300 K in a few ps. VASP, in r²SCAN+rVV10 without spin, then relaxed each glass's atoms and volume at 0 K. Springs kept the hot anions from pairing. So fast a quench leaves more disorder than a real glass has, and the composition may really crystallise or unmix.", "cell": "Number 1 of 6. One cell's values scatter about the glass's.", "atoms_in_the_cell": {"B": 7, "N": 47, "O": 10, "Si": 35}, "structure": {"method": "A learned potential's quench, last relaxed in r²SCAN+rVV10 by our DFT code.", "cubic_cell_side_angstrom": 10.329, "positions_angstrom": {"B": [[3.99, 7.28, 8.75], [8.49, 9.15, 0.17], [4.6, 1.16, 8.13], [6.61, 4.13, 5.85], [6.47, 2.47, 7.55], [0.32, 4.89, 8.16], [0.01, 6.94, 2.09]], "N": [[7.47, 8.09, 0.6], [3.2, 6.81, 2.18], [8.56, 0.18, 0.79], [5.17, 7.87, 9.44], [2.08, 4.05, 2.93], [3.12, 1.79, 1.55], [9.89, 6.84, 5.14], [2.55, 0.19, 5.7], [5.36, 6.18, 0.87], [9.31, 8.97, 9.36], [4.08, 7.58, 7.37], [0.82, 4.14, 5.35], [2.67, 9.78, 3.43], [0.65, 5.78, 1.47], [8.53, 6.92, 7.58], [9.41, 4.19, 7.89], [3.47, 1.99, 7.73], [4.23, 10.13, 7.96], [0.91, 7.92, 2.75], [0.22, 2.72, 1.08], [6.91, 9.53, 2.89], [5.03, 1.1, 4.27], [7.52, 5.13, 6.27], [7.27, 4.5, 1.98], [7.72, 2.61, 0.04], [1.12, 4.55, 9.26], [9.35, 9.66, 7.06], [9.02, 7.42, 2.64], [3.53, 9.02, 1.14], [7.05, 5.39, 9.36], [3.65, 3.43, 5.22], [9.91, 1.78, 6.06], [10.18, 9.74, 4.5], [7.28, 1.68, 2.85], [2.42, 6.02, 5.24], [6.49, 3.58, 4.53], [3.05, 6.76, 9.64], [5.92, 1.54, 8.5], [5.72, 3.44, 6.87], [9.81, 1.48, 8.9], [1.01, 1.77, 3.73], [2.96, 4.48, 0.57], [4.76, 3.92, 2.67], [7.35, 7.89, 5.25], [5.64, 0.66, 0.81], [6.17, 6.84, 3.15], [3.46, 4.9, 7.64]], "O": [[5.13, 3.18, 0.09], [9.15, 4.81, 0.12], [6.82, 9.06, 7.83], [0.76, 5.93, 7.39], [7.77, 2.35, 7.27], [1.48, 10.19, 8.25], [9.11, 3.42, 3.81], [7.61, 0.44, 5.31], [5.01, 6.19, 5.42], [4.81, 8.8, 4.85]], "Si": [[2.27, 5.42, 1.89], [6.14, 1.96, 10.09], [8.39, 8.54, 7.91], [10.31, 2.81, 4.73], [6.68, 0.52, 4.02], [4.93, 2.94, 4.15], [4.04, 7.31, 0.69], [7.65, 4.32, 0.32], [10.19, 10.19, 8.45], [8.28, 6.68, 5.85], [8.05, 5.33, 7.92], [3.89, 10.12, 4.63], [6.47, 6.88, 10.12], [7.15, 0.41, 1.71], [9.99, 8.1, 3.93], [9.18, 0.22, 5.67], [9.25, 1.73, 0.18], [4.0, 3.33, 1.25], [5.8, 5.37, 2.32], [3.7, 6.22, 6.4], [9.32, 2.51, 7.57], [2.35, 4.35, 4.61], [4.0, 3.43, 6.93], [0.77, 5.83, 5.77], [2.72, 0.43, 7.36], [5.84, 7.45, 4.72], [1.53, 2.49, 2.27], [5.24, 8.79, 7.97], [7.6, 3.32, 3.23], [7.39, 7.9, 2.41], [1.4, 0.2, 4.37], [4.01, 0.32, 1.28], [2.72, 5.12, 9.26], [0.3, 4.4, 0.45], [2.5, 8.36, 2.47]]}}, "density": {"method": "The volume that VASP's r²SCAN+rVV10 gave after the learned potential's quench.", "known_error": "It was 4% from the measured density (root mean square) in 45 oxide glasses and dense films.", "g_per_cm3": 2.83}, "thermal_conductivity": {"method": "Calculated by the harmonic theory of Allen and Feldman, in r²SCAN+rVV10 without spin, by our plane-wave PAW DFT code. That relaxed the cell's atoms again at its volume, to 0.003 eV/Å, and found its force constants by perturbation theory, at 500 eV and Γ. They were interpolated to 4×4×4 wavevectors, with the long-ranged forces of the Born charges. A mode's diffusivity sums its couplings to the others by the heat flux, and we gave that sum's delta function a Gaussian's standard deviation of 1.9 meV, which is four spacings of the lower half of the modes. The modes have Bose–Einstein statistics, and the structure is frozen at every temperature. Anharmonicity, the long free paths of sound waves, any electrons' heat and a film's interfaces are left out.", "known_error": "It usually reads low, and it failed its check on films. For about 55 bulk oxide glasses at room temperature, it gave a median 0.8 of the measured value, and 0.65 to 1.1 for eight in ten. About a quarter of those were measured as diffusivities, which we multiplied by our own heat capacities. For 19 oxide and nitride films the median was 0.8 too, but that range was 0.5 to 1.6, and it predicted the changes between one laboratory's films no better than assuming none. In–Zn and In–Ga–Zn oxides read 0.45 to 0.75, and no oxide of Hf or Zr could be checked. Other temperatures are nearly unchecked, and the cold values can be much lower still, as Si₃N₄'s was at 100 K.", "cautions": ["Some of these results are doubtful; see the notes after them."], "at_300_k_w_per_m_k": 1.34, "along_x_y_and_z_at_300_k_w_per_m_k": [1.44, 1.34, 1.23], "by_temperature_w_per_m_k": {"100 K": 0.485, "150 K": 0.788, "200 K": 1.02, "250 K": 1.2, "300 K": 1.34, "400 K": 1.52, "500 K": 1.63, "600 K": 1.71}, "notes_on_the_results": {"cautions": ["In this cell, halving or doubling the Gaussian changes the value at 100 K by 17%."]}}, "dielectric_response": {"method": "Perturbation theory in r²SCAN+rVV10 by our DFT code, on a shifted 2×2×2 mesh, with the ions' part from the harmonic modes at Γ. One soft mode can dominate that part in a cell.", "known_error": "These weren't themselves checked against measurements. In 356 oxide cells both constants were a median 2% above those of a method in VASP, whose static constant erred by about 25% against measured oxides. That one was 1.6 to 1.8 times too high for five of nine films with much La or Zr, and only 0.4 to 0.6 of the four highest measured constants, those of Nb₂O₅, SrTa₂O₆, LaLuO₃ and a bismuth borate.", "electronic_dielectric_constant": 3.72, "static_dielectric_constant": 7.26, "mean_born_charges_e": {"B": 2.03, "N": -2.34, "O": -2.0, "Si": 3.31}}, "run_times": ["r²SCAN+rVV10 relaxation, perturbation theory with a field and Allen–Feldman sums in our DFT code (99 atoms): 319 s on 16 vCPUs (AMD EPYC)."]}